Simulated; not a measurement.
{"formula": "C7H10N2O6", "space_group": "P2_1", "property": "band gap", "method": {"name": "HSE06, without phonons or spin–orbit coupling, but for the values that name the coupling", "program": "dft", "known_error": "In our tests on crystals of molecules or rare-gas atoms, HSE06's gap was 2 to 4.6 eV narrower than our G₀W₀'s and 3.8 narrower than one measured band gap, though 0.3 above one edge of absorption."}, "structure": {"cell": {"a": 7.554, "b": 6.656, "c": 8.882, "beta": 102.47}, "sites": [["C", "2a", 0.0229, 0, 0.2094], ["C", "2a", 0.0697, 0.3015, 0.7632], ["C", "2a", 0.2009, 0.9551, 0.161], ["C", "2a", 0.2492, 0.3492, 0.7209], ["C", "2a", 0.317, 0.8628, 0.673], ["C", "2a", 0.4108, 0.4808, 0.33], ["C", "2a", 0.4319, 0.4846, 0.1818], ["H", "2a", 0.0201, 0.1749, 0.561], ["H", "2a", 0.0644, 0.5794, 0.887], ["H", "2a", 0.0962, 0.2169, 0.8719], ["H", "2a", 0.1744, 0.1603, 0.3711], ["H", "2a", 0.1811, 0.8044, 0.6376], ["H", "2a", 0.2976, 0.5247, 0.378], ["H", "2a", 0.3374, 0.8947, 0.9111], ["H", "2a", 0.3427, 0.5346, 0.0776], ["H", "2a", 0.4019, 0.8962, 0.4649], ["H", "2a", 0.489, 0.4585, 0.7951], ["O", "2a", 0.0485, 0.1184, 0.3445], ["O", "2a", 0.0419, 0.6894, 0.3541], ["O", "2a", 0.1913, 0.881, 0.0307], ["O", "2a", 0.2744, 0.3149, 0.5921], ["O", "2a", 0.3451, -0.0008, 0.2585], ["O", "2a", 0.3688, 0.4312, 0.8327], ["N", "2a", 0.3981, 0.9104, 0.817], ["N", "2a", 0.4319, 0.9028, 0.5827]], "relaxed_in": "r²SCAN+rVV10", "starting_structure": "a measured one from the Crystallography Open Database"}, "values": {"band_gap_eV": 6.04, "gap_type": "direct", "valence_top_at": "Γ", "conduction_bottom_at": "Γ", "least_direct_gap_eV": 6.04, "band_gap_with_spin_orbit_eV": 6.04}, "ground_state": {"method": "r²SCAN+rVV10", "program": "dft", "energy_above_hull_meV_per_atom": 189, "band_gap_eV": 5.02, "magnetic_order": "none"}, "notes_on_the_results": {"notes": ["Spin–orbit coupling doesn't change the gap in r²SCAN on this structure, and so is taken not to change HSE06's."]}, "run_times": {"this_property": ["HSE06 single point with band energies (50 atoms, 18 k-points, bands at 6 k-points): 53 s on 16 vCPUs (Intel Xeon).", "r²SCAN single point, 2 runs (50 atoms): 15 s (24 k-points) and 21 s (90 k-points) on 16 vCPUs (Intel Xeon).", "r²SCAN single point with band energies, 2 runs (50 atoms, 24 k-points): 14 s (bands at 21 k-points) and 46 s (bands at 74 k-points) on 16 vCPUs (Intel Xeon).", "r²SCAN+SOC single point with band energies (50 atoms, 24 k-points, with a search for the band edges over many further k-points): 2.4 min on 16 vCPUs (Intel Xeon).", "Together these used 77 vCPU-minutes.", "Of these, the runs added for a study of the band edges with spin–orbit coupling (methods run: r²SCAN, r²SCAN+SOC) used 63 vCPU-minutes.", "A calculation may also rest on runs that weren't added for it."]}}